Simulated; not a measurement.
{"formula": "Ni9Zn2Sn", "space_group": "P4/mmm", "property": "optical response and colour of a metal", "method": {"name": "r²SCAN", "program": "dft", "known_error": "In our tests on 21 metals, its reflectance near 633 nm missed the measured one by 4 percentage points in the median, but by 19 to 28 in copper, TiN and AuAl₂, and in an earlier test by 38 in VN."}, "notes": ["The spectrum is that of independent particles, without local fields or spin–orbit coupling. The free electrons' damping isn't calculated, but taken as 0.1 eV. The transitions between bands are smeared by 0.1 eV, and their lifetimes, which would smooth peaks and dips, are left out.", "A reflectance is a flat surface's at normal incidence, and the colour is that of its mirror reflection in daylight. They and ε are means over polarisations. The film is free-standing and has that mean ε, and the sunlight is AM1.5G. The sphere is far smaller than the wavelength, and a value for a range is a mean over photon energy.", "These are the figures of the magnetic order that is given, and can change much with that order. The plasma energy and colour can be far off if the moments are false.", "The lowest plasmon is taken as the first energy at which ε₁ rises through zero with an ε₂ under 2, or under 5 if that zero is sharp. The strongest peak of energy loss can lie far higher. Over 8 eV ε₁ often grazes zero, so the plasmon can be many eV wide, and another zero could have counted. Its energy hasn't been tested against measurement.", "The remaining notes are on the crystal's structure and ground state.", "r²SCAN can give a metal moments that are too large, or that the real one lacks, and can choose the wrong order."], "caution": "The crystal's structure or ground state is in some doubt; see the notes after the results.", "values": {"unscreened_plasma_energy_of_free_electrons_eV": 4.01, "least_unscreened_plasma_energy_over_polarisations_eV": 3.59, "polarisation_of_plasmon_and_onset": "across c", "lowest_plasmon_eV": 14.71, "interband_onset_eV": null, "reflectance_percent": {"450 nm": 59, "550 nm": 66, "633 nm": 67, "650 nm": 67}, "permittivity_at_633_nm": {"ε1": -12, "ε2": 21}, "interband_ε2": {"0.5 eV": 62, "0.75 eV": 73, "1 eV": 68, "1.25 eV": 47, "1.5 eV": 31, "2 eV": 20, "3 eV": 8.6, "5 eV": 7.6}, "plasmonic_quality_−ε1/ε2_at_633_nm": 0.56, "colour_CIELAB": {"L*": 85, "a*": -2, "b*": 6, "C*": 6}, "sunlight_absorbed_by_an_opaque_piece_percent": 32, "daylight_through_a_10_nm_film_percent": 23, "width_of_hyperbolic_range_eV": 0.0, "absorption_of_a_small_sphere_in_water_um2_per_um3": {"400 to 700 nm": 20, "700 to 1350 nm": 3.4}, "mean_interband_ε2_from_800_to_2500_nm": 57}, "structure": {"cell": {"a": 3.615, "c": 10.605}, "sites": [["Ni", "1a", 0, 0, 0], ["Ni", "2e", 0, 0.5, 0.5], ["Ni", "2g", 0, 0, 0.338], ["Ni", "4i", 0, 0.5, 0.1781], ["Zn", "2h", 0.5, 0.5, 0.3398], ["Sn", "1c", 0.5, 0.5, 0]], "relaxed_in": "r²SCAN", "starting_structure": "a calculated one from the Alexandria database"}, "ground_state": {"method": "r²SCAN", "program": "dft", "energy_above_hull_meV_per_atom": 26, "magnetic_order": "ferromagnetic", "kind_of_order_is_decided_in_this_method": false}, "notes_on_the_results": {"notes": ["The free electrons' plasma energy is 4.01 eV (4.2 across c and 3.6 along c). The plasmon is given for light polarised across c, where the crystal conducts best. That polarisation's ε₁ first rises through zero at 0.63 eV, but with an ε₂ of 68 that is too damped to count as a plasmon. The lowest zero that is sharp, or has little loss, is the plasmon at 14.71 eV.", "Up to 8 eV, the mean ε₂ of the transitions between bands has a local peak of 9.2 at 4.0 eV. For light polarised across c, the ε₂ of the transitions between bands is already over 1 at 0.3 eV, the lowest energy that is looked at, so no onset is given. A clear window, in which it stays under 1 just above the plasmon, is looked for only where the plasmon lies under 5 eV.", "The absorption of a small sphere of it in water has no strong, clear peak between 0.5 and 5 eV, but rises to 63 μm² per μm³ by 5 eV. The sphere's plasmon needs ε₁ near −3.5 and a small ε₂.", "From 3.56 eV to 3.70 eV, ε₁ is negative for one polarisation and positive for another. But to count as hyperbolic it has to be larger in size than ε₂ in both, and no such range is 0.05 eV wide. Within that stretch it comes nearest at 3.64 eV, where ε is −0.35 + 7.4i across c and 0.30 + 8.1i along c.", "The remaining notes are on the crystal's structure and ground state.", "The magnetic order is undecided, since the lowest states are too close to rank with confidence."]}, "run_times": {"this_property": ["r²SCAN single point with independent-particle optics (12 atoms, 784 k-points, 196-point k-mesh for the optics, 195 bands, k·p interpolation between the k-points, spin-polarised): 72 s on 16 vCPUs (AMD EPYC)."]}}